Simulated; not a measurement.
{"material": "amorphous Sr₃₉Ta₃₁Zr₃₀ oxide", "nominal_atomic_percent": {"O": 63.83, "Sr": 14.1, "Ta": 11.21, "Zr": 10.85}, "how_its_cells_were_made": "The learned potential PET-MAD-S 1.6 cooled 6 melts of about 100 atoms (starting temperature 4300 to 4500 K) at 94 to 99 K/ps, with its pressure corrected to DFT's, to 45% of their starting temperature, and then to 300 K in a few ps. VASP, in r²SCAN+rVV10 without spin, then relaxed each glass's atoms and volume at 0 K. Springs kept the hot anions from pairing. So fast a quench leaves more disorder than a real glass has, and the composition may really crystallise or unmix.", "cell": "Number 2 of 6. One cell's values scatter about the glass's.", "atoms_in_the_cell": {"O": 61, "Sr": 14, "Ta": 10, "Zr": 11}, "structure": {"method": "A learned potential's quench, last relaxed in r²SCAN+rVV10 by our DFT code.", "cubic_cell_side_angstrom": 11.318, "positions_angstrom": {"O": [[5.42, 10.74, 10.18], [0.37, 3.75, 1.68], [3.98, 6.21, 4.43], [7.05, 5.9, 8.04], [5.51, 6.79, 10.38], [3.7, 4.0, 8.43], [2.37, 8.56, 4.31], [11.32, 6.42, 10.62], [9.27, 4.32, 9.2], [1.38, 9.01, 1.87], [7.32, 10.19, 4.05], [2.31, 6.37, 1.77], [10.64, 7.07, 2.15], [10.08, 0.63, 5.9], [6.89, 7.81, 1.95], [7.1, 6.84, 4.53], [5.02, 8.62, 5.05], [11.11, 5.88, 7.66], [8.76, 9.96, 1.31], [9.01, 3.34, 6.78], [2.8, 9.43, 10.02], [4.44, 8.82, 2.26], [0.21, 3.24, 6.06], [8.56, 6.91, 11.22], [9.63, 4.0, 4.08], [6.06, 3.75, 6.87], [10.83, 1.75, 8.52], [1.5, 5.4, 3.98], [7.22, 0.76, 0.13], [5.43, 0.98, 5.2], [4.99, 3.42, 3.5], [1.57, 1.64, 10.61], [7.35, 10.01, 8.24], [9.07, 11.15, 10.03], [5.47, 0.85, 2.66], [3.45, 3.89, 0.72], [1.82, 6.84, 6.38], [7.86, 2.0, 4.87], [8.3, 1.09, 2.51], [3.2, 11.14, 1.03], [4.19, 1.95, 10.16], [9.9, 2.03, 11.23], [7.5, 4.55, 1.24], [9.57, 8.13, 7.1], [2.5, 3.04, 3.35], [10.99, 7.69, 4.77], [7.07, 1.59, 8.57], [0.28, 10.53, 9.38], [4.49, 6.69, 7.11], [2.74, 0.38, 3.75], [11.19, 1.85, 3.89], [0.6, 9.63, 6.75], [3.24, 2.23, 5.76], [5.04, 5.92, 1.97], [2.86, 5.93, 9.85], [1.0, 4.12, 9.24], [10.98, 11.27, 0.67], [3.22, 9.15, 7.12], [6.16, 4.1, 9.81], [2.66, 0.21, 8.36], [0.96, 7.97, 8.62]], "Sr": [[6.22, 10.06, 1.28], [9.72, 10.52, 7.67], [1.32, 1.47, 1.81], [5.86, 2.84, 0.78], [3.53, 7.6, 0.2], [4.75, 1.81, 7.56], [9.04, 6.72, 9.0], [2.76, 4.58, 6.11], [1.22, 0.76, 5.77], [10.71, 8.72, 0.31], [7.06, 4.39, 4.66], [9.83, 4.65, 0.47], [8.85, 8.2, 3.36], [6.79, 8.04, 6.67]], "Ta": [[3.5, 7.76, 5.8], [9.73, 2.32, 5.21], [0.04, 7.76, 6.57], [11.15, 0.94, 10.2], [1.93, 9.77, 8.38], [6.89, 0.63, 3.93], [7.17, 0.02, 9.53], [4.02, 1.88, 4.09], [1.09, 6.13, 9.23], [9.01, 0.45, 0.89]], "Zr": [[3.33, 4.89, 2.6], [6.85, 6.27, 0.59], [5.51, 7.35, 3.42], [5.12, 5.59, 8.79], [0.26, 3.87, 3.57], [7.43, 3.75, 8.27], [10.72, 3.71, 7.91], [3.49, 0.1, 10.44], [2.84, 3.48, 10.19], [2.88, 9.89, 2.77], [1.01, 7.26, 3.07]]}}, "density": {"method": "The volume that VASP's r²SCAN+rVV10 gave after the learned potential's quench.", "known_error": "It was 4% from the measured density (root mean square) in 45 oxide glasses and dense films.", "g_per_cm3": 5.74}, "thermal_conductivity": {"method": "Calculated by the harmonic theory of Allen and Feldman, in r²SCAN+rVV10 without spin, by our plane-wave PAW DFT code. That relaxed the cell's atoms again at its volume, to 0.003 eV/Å, and found its force constants by perturbation theory, at 500 eV and Γ. They were interpolated to 4×4×4 wavevectors, with the long-ranged forces of the Born charges. A mode's diffusivity sums its couplings to the others by the heat flux, and we gave that sum's delta function a Gaussian's standard deviation of 1 meV, which is four spacings of the lower half of the modes. The modes have Bose–Einstein statistics, and the structure is frozen at every temperature. Anharmonicity, the long free paths of sound waves, any electrons' heat and a film's interfaces are left out.", "known_error": "It usually reads low, and it failed its check on films. For about 55 bulk oxide glasses at room temperature, it gave a median 0.8 of the measured value, and 0.65 to 1.1 for eight in ten. About a quarter of those were measured as diffusivities, which we multiplied by our own heat capacities. For 19 oxide and nitride films the median was 0.8 too, but that range was 0.5 to 1.6, and it predicted the changes between one laboratory's films no better than assuming none. In–Zn and In–Ga–Zn oxides read 0.45 to 0.75, and no oxide of Hf or Zr could be checked. Other temperatures are nearly unchecked, and the cold values can be much lower still, as Si₃N₄'s was at 100 K.", "at_300_k_w_per_m_k": 0.657, "along_x_y_and_z_at_300_k_w_per_m_k": [0.696, 0.62, 0.653], "by_temperature_w_per_m_k": {"100 K": 0.371, "150 K": 0.483, "200 K": 0.562, "250 K": 0.617, "300 K": 0.657, "400 K": 0.705, "500 K": 0.731, "600 K": 0.747}}, "dielectric_response": {"method": "Perturbation theory in r²SCAN+rVV10 by our DFT code, on a shifted 2×2×2 mesh, with the ions' part from the harmonic modes at Γ. One soft mode can dominate that part in a cell.", "known_error": "These weren't themselves checked against measurements. In 356 oxide cells both constants were a median 2% above those of a method in VASP, whose static constant erred by about 25% against measured oxides. That one was 1.6 to 1.8 times too high for five of nine films with much La or Zr, and only 0.4 to 0.6 of the four highest measured constants, those of Nb₂O₅, SrTa₂O₆, LaLuO₃ and a bismuth borate.", "electronic_dielectric_constant": 3.75, "static_dielectric_constant": 16.9, "mean_born_charges_e": {"O": -2.34, "Sr": 2.58, "Ta": 5.44, "Zr": 4.74}}, "run_times": ["r²SCAN+rVV10 relaxation, perturbation theory with a field and Allen–Feldman sums in our DFT code (96 atoms): 440 s on 16 vCPUs (AMD EPYC)."]}